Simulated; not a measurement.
{"formula": "NbV6Ru5", "space_group": "Cmmm", "property": "electric field gradients and quadrupole couplings", "method": {"name": "r²SCAN", "program": "dft", "known_error": "In our tests on 74 crystals, none a known magnet or with a U, 83 quadrupole couplings lay typically 10% from the measured ones, but small ones can be far off, and in four salts with nearly degenerate d orbitals Fe's Mössbauer splittings were mostly 1.6 to 3 times too large."}, "notes": ["The gradients are for atoms at rest. Vzz is the tensor's principal value of largest size. A coupling is the size of eQVzz/h, for the isotope's tabulated quadrupole moment Q (Stone, IAEA, INDC(NDS)-0833, 2021). A site's number counts its element's sites in the structure's order.", "The gradients are those of the magnetic state, whose order, uneven filling of the orbitals or slight distortion can give a site a gradient or an asymmetry that the structure's symmetry forbids. Where it makes a site's atoms differ, the largest is given. An NQR line leaves out the hyperfine field of that order, which would split it."], "caution": "Some of these results are doubtful; see the notes after them.", "values": {"sites": {"Nb": {"Vzz_1e21_V_per_m2": 0.87, "asymmetry": 0.32, "Vzz_axis": "along a", "isotope": "93Nb", "quadrupole_coupling_size_MHz": 6.73, "highest_NQR_line_MHz": 1.11}, "V1": {"Vzz_1e21_V_per_m2": -0.42, "asymmetry": 0.49, "isotope": "51V", "quadrupole_coupling_size_MHz": 0.533, "highest_NQR_line_MHz": 0.111}, "V2": {"Vzz_1e21_V_per_m2": -0.56, "asymmetry": 0.16, "isotope": "51V", "quadrupole_coupling_size_MHz": 0.703, "highest_NQR_line_MHz": 0.15}, "Ru1": {"Vzz_1e21_V_per_m2": -8.24, "asymmetry": 0.12, "isotope": "101Ru", "quadrupole_coupling_size_MHz": 91.6, "highest_NQR_line_MHz": 27.4}, "Ru2": {"Vzz_1e21_V_per_m2": 4.4, "asymmetry": 0.03, "isotope": "101Ru", "quadrupole_coupling_size_MHz": 48.9, "highest_NQR_line_MHz": 14.7}, "Ru3": {"Vzz_1e21_V_per_m2": 0.61, "asymmetry": 0.25, "isotope": "101Ru", "quadrupole_coupling_size_MHz": 6.73, "highest_NQR_line_MHz": 2.0}}}, "structure": {"cell": {"a": 4.254, "b": 12.801, "c": 6.021}, "sites": [["Nb", "2a", 0, 0, 0], ["V", "4l", 0, 0.5, 0.2513], ["V", "8n", 0, 0.1661, 0.2493], ["Ru", "2d", 0, 0, 0.5], ["Ru", "4i", 0, 0.3306, 0], ["Ru", "4j", 0, 0.3323, 0.5]], "relaxed_in": "r²SCAN", "starting_structure": "a calculated one from the Alexandria database"}, "ground_state": {"method": "r²SCAN", "program": "dft", "energy_above_hull_meV_per_atom": 52, "magnetic_order": "ferromagnetic"}, "notes_on_the_results": {"notes": ["At Nb, a coarser mesh of k-points changes the gradient by 9%.", "By Löwdin's projections, Nb's d orbitals hold 4.65 electrons, and dxy + dx²−y² − (dxz + dyz)/2 − dz² is +0.02, with z along the axis of Vzz. These counts move charge from anions to cations, so they compare only between sites with like neighbours, and to about 0.03 electron. A positive imbalance makes Vzz more positive, but uneven p orbitals, which aren't counted, often outweigh it.", "At V1, V2, Ru1, Ru2 and Ru3, a coarser mesh of k-points may change the gradient by up to a quarter, or by 0.04 × 10²¹ V/m² where it is small.", "The remaining notes are on the crystal's structure and ground state.", "DFT often gives a metal weak moments that the real one lacks, so this one's may not be real."]}, "run_times": {"this_property": ["r²SCAN single point with electric field gradients, 2 runs (12 atoms, spin-polarised): 42 s (540 k-points) and 65 s (1,152 k-points) on 16 vCPUs (AMD EPYC).", "r²SCAN single point (12 atoms, 540 k-points, spin-polarised): 33 s on 16 vCPUs (AMD EPYC).", "Together these used 37 vCPU-minutes."]}}